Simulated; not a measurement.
{"formula": "K2B10O14(OH)4·H2O", "space_group": "P-1", "property": "Bader charges", "method": {"name": "r²SCAN, with Bader's analysis of the density", "program": "our DFT code", "known_error": "In our tests on over 100 crystals, our DFT code's and VASP's mean charges of an element differed by 0.01 e in the median, and by about 0.3 e at most, in perchlorates, where our DFT code's match a calculation with all the electrons."}, "notes": ["Sites are numbered by element in the order of the structure's list, and are given only where an element's atoms differ by 0.05 e or more.", "A Bader charge is not an oxidation state: in a salt it's usually smaller, and in an alloy it also counts how the atoms share the space.", "Our own script averages the atoms' charges, and gives any maximum of the density on a bond between two like atoms of a non-metal or metalloid to those atoms.", "The remaining notes are on the crystal's structure and ground state.", "The gap in r²SCAN is typically 20 to 30% too narrow, by our tests."], "structure": {"cell": {"a": 7.57, "b": 9.22, "c": 11.737, "alpha": 99, "beta": 106.55, "gamma": 91.22}, "sites": [["K", "2i", 0.021, 0.4549, 0.2412], ["K", "2i", 0.4331, 0.247, 0.7121], ["H", "2i", 0.056, 0.8058, 0.6046], ["H", "2i", 0.082, 0.9335, 0.788], ["H", "2i", 0.127, 0.3826, 0.4948], ["H", "2i", 0.2245, 0.8131, 0.788], ["H", "2i", 0.2426, 0.1135, 0.1355], ["H", "2i", 0.3607, 0.919, 0.0345], ["B", "2i", 0.0755, 0.8333, 0.4407], ["B", "2i", 0.0846, 0.1464, 0.9744], ["B", "2i", 0.0953, 0.8326, 0.2349], ["B", "2i", 0.1285, 0.6671, 0.0559], ["B", "2i", 0.2738, 0.0154, 0.4083], ["B", "2i", 0.3152, 0.5565, 0.5553], ["B", "2i", 0.3211, 0.4516, 0.0542], ["B", "2i", 0.4575, 0.2444, 0.4047], ["B", "2i", 0.4921, 0.7469, 0.9766], ["B", "2i", 0.4969, 0.6484, 0.767], ["O", "2i", 0.001, 0.738, 0.9773], ["O", "2i", 0.0132, 0.7803, 0.3209], ["O", "2i", 0.0135, 0.7627, 0.5167], ["O", "2i", 0.048, 0.105, 0.8542], ["O", "2i", 0.0989, 0.8361, 0.7466], ["O", "2i", 0.1712, 0.7065, 0.176], ["O", "2i", 0.1967, 0.456, 0.469], ["O", "2i", 0.1975, 0.9571, 0.4867], ["O", "2i", 0.2012, 0.5493, 1.0008], ["O", "2i", 0.2123, 0.0745, 0.0496], ["O", "2i", 0.2451, 0.9475, 0.2936], ["O", "2i", 0.3444, 0.558, 0.6754], ["O", "2i", 0.3723, 0.4518, 0.1737], ["O", "2i", 0.3821, 0.3517, 0.9755], ["O", "2i", 0.3841, 0.1433, 0.4566], ["O", "2i", 0.4061, 0.2514, 0.2856], ["O", "2i", 0.408, 0.6577, 0.5134], ["O", "2i", 0.4227, 0.7392, 0.8559], ["O", "2i", 0.4435, 0.8436, 0.0609]], "relaxed_in": "r²SCAN", "starting_structure": "a measured one from the Crystallography Open Database"}, "values": {"mean_charges_e": {"K": 0.91, "H": 0.65, "B": 2.43, "O": -1.58}, "charges_of_unlike_sites_e": {"O1": -1.64, "O2": -1.63, "O3": -1.48, "O4": -1.61, "O5": -1.28, "O6": -1.63, "O7": -1.48, "O8": -1.64, "O9": -1.64, "O10": -1.44, "O11": -1.63, "O12": -1.64, "O13": -1.63, "O14": -1.64, "O15": -1.64, "O16": -1.62, "O17": -1.64, "O18": -1.62, "O19": -1.46}, "mean_basin_volumes_Å3": {"K": 21.2, "H": 1.7, "B": 1.4, "O": 16.5}}, "ground_state": {"method": "r²SCAN", "program": "our DFT code", "energy_above_hull_meV_per_atom": 0, "magnetic_order": "none"}, "run_times": {"this_property": ["Our DFT code, r²SCAN single point with Bader charges (74 atoms, 60 k-points): 69 s on 16 vCPUs (AMD EPYC)."]}}